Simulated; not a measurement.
{"formula": "MnGeO", "space_group": "P1", "property": "band gap", "method": {"name": "HSE06, without phonons or spin–orbit coupling", "program": "dft", "known_error": "In our tests HSE06 left no gap in two magnets that are measured to have one of about 1 eV or more."}, "notes": ["The calculation keeps the crystal's symmetry, so it could miss a gap that needs orbitals or charges to order, or atoms to pair.", "The remaining notes are on the crystal's structure and ground state.", "Without a U, r²SCAN can turn an insulating oxide or halide with moments into a metal.", "r²SCAN can give a metal moments that are too large, or that the real one lacks, and can choose the wrong order.", "r²SCAN's large moments on Mn made several metals' volumes over 5% too large in our tests."], "caution": "The crystal's structure or ground state is in some doubt; see the notes after the results.", "structure": {"cell": {"a": 2.945, "b": 5.106, "c": 6.546, "alpha": 112.67, "beta": 99.1, "gamma": 91.04}, "sites": [["Mn", "1a", 0, 0, 0], ["Mn", "1a", 0.3852, 0.3589, 0.7649], ["Ge", "1a", 0.3426, 0.6729, 0.4607], ["Ge", "1a", 0.6706, 0.1334, 0.3837], ["O", "1a", 0.4252, 0.7816, 0.7818], ["O", "1a", 0.9596, 0.3628, 0.9523]], "relaxed_in": "r²SCAN", "starting_structure": "a calculated one from the Alexandria database"}, "values": {"band_gap_eV": 0.0}, "ground_state": {"method": "r²SCAN", "program": "dft", "energy_above_hull_meV_per_atom": 291, "band_gap_eV": 0.0, "magnetic_order": "antiferromagnetic", "kind_of_order_is_decided_in_this_method": false}, "notes_on_the_results": {"notes": ["The valence and conduction bands overlap, by at least 0.60 eV.", "The remaining notes are on the crystal's structure and ground state.", "The crystal's relaxation began in space group Pm with 6 atoms in the primitive cell, and didn't keep that symmetry.", "Another structure of this formula, one from Alexandria in space group Imm2, lies 10 meV per atom below the crystal.", "The magnetic order is undecided, since the lowest states are too close to rank with confidence."]}, "run_times": {"this_property": ["HSE06 single point with band energies, 2 runs (12 atoms, 100 k-points, bands at 16 k-points, spin-polarised): 2.0 to 2.4 min each on 16 vCPUs (Intel Xeon).", "PBEsol+U single point, 2 runs (12 atoms, 3×3×3 k-mesh, spin-polarised): 18 to 26 s each on 4 vCPUs (Intel Xeon).", "PBEsol+U search for the lowest filling of the orbitals (12 atoms, 3×3×3 k-mesh, spin-polarised, light settings): 17 s on 4 vCPUs (Intel Xeon).", "Together these used 75 vCPU-minutes."]}}